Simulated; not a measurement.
{"formula": "KMg4Bi3", "space_group": "P4/mmm", "property": "relaxed structure and formation energy", "method": {"name": "r²SCAN+rVV10", "program": "dft"}, "notes": ["A learned potential took the relaxation's first steps, and DFT finished it. No distortion of lower symmetry was looked for, except any that an order of spins or orbitals brings, so the crystal may be unstable against one.", "The values with spin–orbit coupling rest on a further run, with no atom moved. All the others leave it out. In our tests on four compounds of Pb, formation energies lay 0.12 eV per atom below measured enthalpies on average without the coupling, and 0.03 below with it.", "The hull is built from a list of measured and predicted phases of these elements, in the same method. Most of those were relaxed by a learned potential and then loosely by DFT, which in a few left the potential's cell as it was.", "Without spin–orbit coupling, which lowers free atoms of Tl, Pb, Bi and Po, the cohesive energy is too high.", "A label such as Bi1 counts that element's sites, in the structure's order.", "The formation energy is relative to bcc K, hcp Mg and rhombohedral Bi.", "Its two gaps alone don't show whether spin–orbit coupling has inverted the bands.", "Without spin–orbit coupling, the gap in r²SCAN+rVV10 of a compound of Pb, Bi or Po can be far wider than the real one, as it is in PbTe and Bi₂Te₃.", "With spin–orbit coupling a gap in r²SCAN+rVV10 is usually too narrow, unless the bands are inverted, so it needn't be nearer the real one than the gap without."], "caution": "Some of these results are doubtful; see the notes after them.", "structure": {"cell": {"a": 4.75, "c": 11.156}, "sites": [["K", "1a", 0, 0, 0], ["Mg", "4i", 0, 0.5, 0.3318], ["Bi", "1b", 0, 0, 0.5], ["Bi", "2h", 0.5, 0.5, 0.1837]], "relaxed_in": "r²SCAN+rVV10", "before_relaxation": {"source": "a calculated one from the Open Quantum Materials Database", "space_group": "P4/mmm", "cell": {"a": 4.797, "c": 11.366}, "sites": [["K", "1a", 0, 0, 0], ["Mg", "4i", 0, 0.5, 0.3332], ["Bi", "1b", 0, 0, 0.5], ["Bi", "2h", 0.5, 0.5, 0.1858]]}}, "values": {"formation_energy_eV_per_atom": -0.446, "energy_above_hull_meV_per_atom": 0, "cohesive_energy_eV_per_atom": 2.42, "band_gap_eV": 0.67, "gap_is_direct": false, "least_direct_gap_eV": 0.9, "density_g_per_cm3": 5.04, "volume_Å3_per_atom": 31.46, "magnetic_order": "none", "formation_energy_with_spin_orbit_eV_per_atom": -0.419, "band_gap_with_spin_orbit_eV": 0.23, "least_direct_gap_with_spin_orbit_eV": 0.45, "dimensions_of_bonding": 3, "is_polar": false, "nearest_neighbours_Å": {"Mg–Bi": 2.89, "K–Bi": 3.93}, "neighbours": {"K": "8 Bi at 3.93 Å", "Mg": "4 Bi (2 at 2.89 and 2 at 3.03 Å) and 4 Mg at 3.36 Å", "Bi1": "8 Mg at 3.03 Å [cube]", "Bi2": "4 Mg at 2.89 Å and 4 K at 3.93 Å"}, "lowest_mixture_of_other_formulas": [{"formula": "Mg3Bi2", "space_group": "P-3m1", "share_of_atoms": 0.625, "formation_energy_eV_per_atom": -0.31, "structure_is_from": "the Materials Project"}, {"formula": "KMgBi", "space_group": "P4/nmm", "share_of_atoms": 0.375, "formation_energy_eV_per_atom": -0.622, "structure_is_from": "the Materials Project"}], "energy_above_that_mixture_meV_per_atom": -18}, "notes_on_the_results": {"notes": ["With a gap as narrow as this crystal's, r²SCAN+rVV10 can put the wrong valley lowest, as it does in Ge.", "Another structure of this formula, one from our own calculations in space group Cmcm, lies 5 meV per atom below the crystal, which counts as a tie, and has nearly the same volume.", "The relaxed crystal is itself among the listed phases, one from OQMD.", "No moments survive from a start with parallel spins.", "The band gap is indirect, from a point near k = (0.07, 0.07, 0) to M. The least direct gap lies at Γ. Here k is in the reciprocal axes of the conventional cell."], "on_the_method": {"known_error": "On compounds with a large volume per atom in our tests, it missed measured formation enthalpies by 0.06 eV per atom and volumes by 1.7% on average. Its competing phases and elements may have used any of our builds. Put on one zero, their energies agreed within 0.13 meV per atom in nine of ten, but about one magnetic run in fifty ended in another state."}}, "run_times": {"relaxation_and_ground_state": ["The learned potential PET-MAD, first guess at the structure, which DFT may not use (8 atoms): 15 s on 4 vCPUs (AMD EPYC).", "r²SCAN+rVV10 single point, 3 runs (8 atoms): from 9 s (64 k-points) to 12 s (32 k-points, spin-polarised) on 4 vCPUs (Intel Xeon), summing to 32 s.", "r²SCAN+rVV10 relaxation (8 atoms, 72 k-points, 6 steps): 22 s on 4 vCPUs (Intel Xeon).", "r²SCAN+rVV10 single point with band energies (8 atoms, 100 k-points, bands at 69 k-points): 6 s on 16 vCPUs (Intel Xeon).", "r²SCAN+rVV10 single point with band energies (8 atoms, 100 k-points, bands at 20 k-points): 11 s on 4 vCPUs (Intel Xeon).", "r²SCAN+rVV10+SOC single point with band energies, 2 runs (8 atoms, 64 k-points): 11 s (bands at 10 k-points) and 15 s (with a search for the band edges over many further k-points) on 16 vCPUs (Intel Xeon).", "Together these used 14 vCPU-minutes."]}}